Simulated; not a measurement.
{"formula": "La2MgO4", "space_group": "I4/mmm", "property": "point defect", "of": {"defect": "O vacancy", "site": ["O", "4e", 0, 0, 0.1773]}, "method": {"name": "r²SCAN supercell at one k-point, searched from several starting structures in PBEsol, corrected for its size, and set against HSE06's band edges", "program": "VASP 6.6.1, with our DFT code for the band edges and the permittivity, and pydefect 0.10.1 for the correction", "known_error": "Seven anion vacancies' levels were 0.6 eV from measured ones on average; formation energies were 0.5 eV off for Schottky and Frenkel pairs, nearly all in halides, and a like calculation of neutral oxygen vacancies was 0.8 eV off."}, "notes": ["The remaining notes are on the crystal's structure and ground state.", "The gap in r²SCAN is typically 20 to 30% too narrow, by our tests."], "caution": "Some of these results are doubtful; see the notes after them.", "structure": {"cell": {"a": 3.892, "c": 12.539}, "sites": [["La", "4e", 0, 0, 0.363], ["Mg", "2a", 0, 0, 0], ["O", "4c", 0, 0.5, 0], ["O", "4e", 0, 0, 0.1773]], "relaxed_in": "r²SCAN", "starting_structure": "a calculated one from the Alexandria database"}, "values": {"host_band_gap_eV": 3.82, "stable_charges": [2, 1], "further_charges_may_be_stable": true, "transition_levels": [{"charges": "+2/+1", "above_valence_band_eV": null, "below_conduction_band_eV": null}], "formation_energy_with_fermi_level_at_valence_band_top_eV": {"+2": -6.49, "+1": null}, "formation_energy_with_fermi_level_in_mid_gap_eV": -2.67, "growth_for_these_energies": {"favours_the_defect": "most", "chemical_potentials_from_elements_at_0_K_eV": {"O": -5.88}, "in_equilibrium_with": ["the phases into which the crystal would decompose, in its place", "solid La₂O₃ from the Materials Project", "solid MgO from the Materials Project", "solid LaMg₃ from the Materials Project"]}, "opposite_growth": {"chemical_potentials_from_elements_at_0_K_eV": {"O": -1.1}, "in_equilibrium_with": ["the phases into which the crystal would decompose, in its place", "O₂ gas at 1000 K and 1 bar"], "adds_to_formation_energy_eV": 4.78}, "unpaired_electrons": {"+2": 0, "+1": 1}}, "ground_state": {"method": "r²SCAN", "program": "our DFT code", "energy_above_hull_meV_per_atom": 42, "magnetic_order": "none"}, "notes_on_the_results": {"notes": ["The perfect crystal gains by a distortion that a defect or a carrier set off in another calculation, so it is probably unstable at 0 K, and these numbers are for the undistorted form.", "Charges from +2 to 0 were calculated, in a supercell of 63 atoms whose images lie 10.4 Å apart. There, at one mean-value k-point, away from Γ, VASP relaxed eight defect structures with PBEsol, and then, with r²SCAN, the best at each charge that the defect held. A relaxation stops, often at its first step in the second functional, once it is predicted to gain under 4 meV more in the first or 8 meV in the second, and that gain is counted. One that runs out of steps may have up to 50 meV left. The size correction (after Kumagai and Oba) uses a static permittivity of 33 to 52 by axis. Of two sites it is on the one that is lowest at a charge of +2, by 0.45 eV in PBEsol. Its other charges were started only there, and on another site its levels may differ.", "Aligned by the mean electrostatic potential, HSE06's valence-band top lies 0.73 eV below r²SCAN's, and its conduction-band bottom 0.21 eV above r²SCAN's, whose gap is 2.88 eV with the supercell's settings. Unless it is said below, a deep level stays put while those edges move, so its depth changes by that edge's shift.", "It isn't known whether the defect can turn negative.", "At a charge of +2, its nearest Mg (at first 2.22 Å away) moves about 0.05 Å outwards, and its nearest La (at first 2.33 Å away) moves about 0.1 Å outwards. At a charge of +1, with one unpaired electron and 30% of the atoms' spin on one La, its nearest Mg (at first 2.22 Å away) moves about 0.05 Å outwards, and its nearest La (at first 2.33 Å away) moves about 0.1 Å outwards.", "These energies put the crystal 42 meV per atom above its competing phases of other formulas, so it is taken as level with them, which narrows the chemical potentials' range or fixes them.", "The following capture's numbers are only for information, and aren't settled, since the energy of one of its two charges isn't. At a charge of +1 the defect can capture a hole from the valence-band top, which frees 3.17 eV. The atoms then move, by 2.3 amu^½ Å in mass-weighted distance, and give 0.86 eV to phonons, so the emission peaks at 2.32 eV. Of that relaxation, 0.41 eV is the correction for the cell's size, mostly for the ions' polarisation beyond it. The motion and its forces are only those within the cell. By the forces that set off that motion, the phonons' mean energy is 44 meV, and so the Huang–Rhys factor is 20. That makes the band 0.46 eV wide at half its height in the cold, and 0.55 eV at 300 K. The two states' parabolas cross 1.6 eV up, which is the classical barrier to capture without light. Any error in HSE06's gap passes into these energies.", "Much of the conduction-band bottom lies on La, whose 4f levels r²SCAN misplaces, so the defect's levels are less sure than usual.", "These further numbers aren't settled. By r²SCAN's own states, at +2, +1 and 0, (+1/0) lies 0.10 eV inside the conduction band.", "At a charge of +1 the electron settles on La, whose empty 4f levels r²SCAN puts too low, so that charge's energy and levels aren't settled. Whether a charge more negative than +1 is stable isn't known, since that turns on an energy that this method can't give.", "These numbers aren't settled, and are only for information. With the Fermi level at the valence-band top, the formation energy came out at −3.32 eV at a charge of +1 and 0.50 eV or less at 0. A bound isn't a run's energy, but that of the next charge with a weakly bound carrier added. Counted from the valence-band top, the runs put the level (+2/+1) at 3.17 eV.", "O₂ is taken as no richer than at 1000 K and 1 bar, and all else is at 0 K. With the Fermi level less than 3.25 eV above the valence-band top its energy is below zero, so it would form until it had pushed the Fermi level back.", "HSE06 often makes so wide a gap too narrow, by a few tenths of an eV or, in the widest, by over 2 eV, so levels may lie further from one edge or both than is given, and one just inside the true gap may be missed. The edges' error also passes into the formation energies of charged states, and of those with a shallow or localised carrier.", "The remaining notes are on the crystal's structure and ground state.", "Another structure of this formula, one from the Materials Project in space group Cmce, lies 7 meV per atom below the crystal."]}, "run_times": {"this_property": ["Our DFT code, r²SCAN single point (7 atoms, 100 k-points): 4 s on 4 vCPUs (AMD EPYC).", "Our DFT code, HSE06 single point with band energies (7 atoms, 147 k-points, bands at 3 k-points): 16 min on 16 vCPUs (AMD EPYC).", "Our DFT code, r²SCAN single point with band energies (7 atoms, 243 k-points, bands at 4 k-points): 8 s on 4 vCPUs (AMD EPYC).", "Our DFT code, r²SCAN DFPT Γ-point phonons, permittivity and Born charges with their ground state (7 atoms, 147 k-points, further k-points of its own for the field's response): 31 s on 4 vCPUs (AMD EPYC).", "pydefect, finite-size charge corrections, 9 runs: 2 to 3 s each on 4 vCPUs, summing to 22 s.", "Its runs, timed or not, include those on the perfect crystal, and any on an element, but not those behind its hull of competing phases."]}}